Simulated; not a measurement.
{"formula": "CuZn2WO6", "space_group": "P2_1/c", "property": "orbital make-up of the electronic states", "method": {"name": "r²SCAN+U (U = 3 eV on Cu and 3 eV on W), with Löwdin's projections of the states", "program": "our DFT code", "known_error": "In our tests on eleven compounds of Cr to Ni, VASP's U, which acts on other orbitals than our DFT code's, gave the d states 1 to 9 points more of the valence edge, in one made the lowest empty state another band's, and moved the d states' centre up by up to 0.4 eV and the anion's p down by up to 0.6 in the five where those were compared, while another choice of orbitals often changes a share by 10 to 60% of itself."}, "notes": ["Our DFT code projects the states on free atoms' orbitals, made orthogonal by Löwdin's method, and our own script averages over energy, so counts and shares are approximate.", "A shell's centre is the mean energy of the middle 80% of its filled states, over all its element's atoms, and its marks are the means around their 10% and 90% points. Its count includes its share of the bonds, so a formally empty shell has one too.", "What a shell has below the lowest energy that is counted, as in the 2s bands of N, O and F, is left out, so its count can be short.", "In our tests against measurement (in arXiv:1505.05245 and arXiv:2007.11150), r²SCAN put the d states of Zn and Cd 1.6 to 3.2 eV too high.", "Energies are from the valence-band top, and states are counted down to −12 eV, or −17 for Zn 3d. A shell may have gaps between its marks, so its centre is a mean and needn't be a level. Weight in a distant band can pull a mark far out, and the centre too.", "The U lowers the filled states of the shell that it acts on and raises the empty ones, so these figures depend on its size.", "The shares of the highest filled and the lowest empty state are means over any states that are degenerate with them. Those within 0.3 eV can differ, since a flatter band nearby can outweigh that state.", "The rest of the states lies in shells that aren't named, such as most elements' outer s, or in no orbital, as between the atoms. Most metals' empty p shells aren't projected on, so their neighbours' counts and shares take in part of that weight.", "These states are calculated without spin–orbit coupling, which would split W 5d.", "The remaining notes are on the crystal's structure and ground state.", "In our tests on ten oxides and oxychlorides of divalent Cu, the gap in r²SCAN with a U missed measured ones by 0.4 eV on average, and was from 1.0 too narrow to 0.4 too wide.", "r²SCAN+U can choose the wrong magnetic order, or give one to a crystal that really has none."], "caution": "The crystal's structure or ground state is in some doubt; see the notes after the results.", "structure": {"cell": {"a": 4.993, "b": 5.082, "c": 9.76, "beta": 121.46}, "sites": [["Cu", "2a", 0, 0, 0], ["Zn", "4e", 0.2287, 0.0267, 0.7352], ["W", "2d", 0.5, 0, 0.5], ["O", "4e", 0.2226, 0.699, 0.3989], ["O", "4e", 0.1345, 0.187, 0.4545], ["O", "4e", 0.4319, 0.115, 0.2964]], "relaxed_in": "r²SCAN+U (U = 3 eV on Cu and 3 eV on W)", "starting_structure": "a calculated one from the Alexandria database"}, "values": {"filled_shells": {"Cu 3d": {"electrons_per_atom": 9.2, "centre_eV": -3.3, "lower_mark_eV": -5.5, "upper_mark_eV": -1.4}, "Zn 3d": {"electrons_per_atom": 9.9, "centre_eV": -4.46, "lower_mark_eV": -5.6, "upper_mark_eV": -2.4}, "W 5d": {"electrons_per_atom": 3.0, "centre_eV": -4.57, "lower_mark_eV": -6.3, "upper_mark_eV": -1.9}, "O 2p": {"electrons_per_atom": 5.1, "centre_eV": -2.82, "lower_mark_eV": -5.8, "upper_mark_eV": -0.5}}, "shares_within_0.3_eV_of_the_valence_band_top_percent": {"O 2p": 81, "Cu 3d": 8, "Zn 3d": 8, "W 5d": 1, "the rest": 2}, "shares_within_0.3_eV_of_the_conduction_band_bottom_percent": {"Cu 3d": 56, "O 2p": 25, "W 5d": 11, "the rest": 7}, "shares_of_the_highest_filled_state_percent": {"O 2p": 81, "Zn 3d": 8, "Cu 3d": 8, "W 5d": 1, "the rest": 2}, "shares_of_the_lowest_empty_state_percent": {"Cu 3d": 55, "O 2p": 21, "W 5d": 16, "the rest": 8}}, "ground_state": {"method": "r²SCAN+U", "program": "our DFT code", "energy_above_hull_meV_per_atom": 95, "magnetic_order": "antiferromagnetic"}, "notes_on_the_results": {"notes": ["The remaining notes are on the crystal's structure and ground state.", "Another structure of this formula, one from the Materials Project in space group P1, lies 17 meV per atom below the crystal.", "The electrons with a U may settle in several states, and this is the lowest that a search found in this cell."]}, "run_times": {"this_property": ["Our DFT code, r²SCAN+U single point with density of states (40 atoms, 45 k-points, 539-point k-mesh for the density of states, spin-polarised): 90 s on 16 vCPUs (AMD EPYC)."]}}